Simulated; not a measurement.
{"formula": "AgAu7In2Sn2", "space_group": "I4/mmm", "property": "orbital make-up of the electronic states", "method": {"name": "r²SCAN, with Löwdin's projections of the states", "program": "our DFT code", "known_error": "In our tests on 61 crystals, our DFT code and VASP agreed within 0.05 eV on a centre and 1 point on a share nine times in ten, but another choice of orbitals often changes a share by 10 to 60% of itself, and typically moves a centre by 0.1 eV, or by 0.3 for an early metal's d and 0.7 for a metal's p."}, "notes": ["Our DFT code projects the states on free atoms' orbitals, made orthogonal by Löwdin's method, and our own script averages over energy, so counts and shares are approximate.", "A shell's centre is the mean energy of the middle 80% of its filled states, over all its element's atoms, and its marks are the means around their 10% and 90% points. Its count includes its share of the bonds, so a formally empty shell has one too.", "Energies are from the Fermi level, and states are counted down to −12 eV, or −17 for In 5s, In 5p, Sn 5s and Sn 5p. A shell may have gaps between its marks, so its centre is a mean and needn't be a level. Weight in a distant band can pull a mark far out, and the centre too.", "Densities of states are of both spins, and are converged to about 5%, except beside narrow peaks and in dips. Those at the Fermi level are averaged over about 0.1 eV, so beside a steep edge they take in its tail.", "The rest of the states lies in shells that aren't named, such as most elements' outer s, or in no orbital, as between the atoms. Most metals' empty p shells aren't projected on, so their neighbours' counts and shares take in part of that weight.", "These states are calculated without spin–orbit coupling, which would split Au 5d, In 5p and Sn 5p."], "structure": {"cell": {"a": 3.97, "c": 34.185}, "sites": [["Ag", "2a", 0, 0, 0], ["Au", "2b", 0, 0, 0.5], ["Au", "4e", 0, 0, 0.2976], ["Au", "8g", 0, 0.5, 0.0651], ["In", "4e", 0, 0, 0.376], ["Sn", "4e", 0, 0, 0.2152]], "relaxed_in": "r²SCAN", "starting_structure": "a calculated one from the Alexandria database"}, "values": {"filled_shells": {"Ag 4d": {"electrons_per_atom": 9.9, "centre_eV": -4.51, "lower_mark_eV": -6.3, "upper_mark_eV": -2.9}, "Au 5d": {"electrons_per_atom": 9.7, "centre_eV": -4.73, "lower_mark_eV": -6.3, "upper_mark_eV": -3.0}, "In 5s": {"electrons_per_atom": 1.5, "centre_eV": -5.13, "lower_mark_eV": -8.0, "upper_mark_eV": -1.2}, "In 5p": {"electrons_per_atom": 1.9, "centre_eV": -3.21, "lower_mark_eV": -7.1, "upper_mark_eV": -0.4}, "Sn 5s": {"electrons_per_atom": 1.7, "centre_eV": -6.95, "lower_mark_eV": -9.7, "upper_mark_eV": -1.8}, "Sn 5p": {"electrons_per_atom": 2.5, "centre_eV": -3.35, "lower_mark_eV": -7.1, "upper_mark_eV": -0.6}}, "states_at_the_fermi_level_per_eV_per_atom": 0.35, "mean_states_per_eV_per_atom_in_ranges_from_the_fermi_level": {"−1.5 to 0 eV": 0.33, "−0.3 to 0 eV": 0.29, "0 to 0.3 eV": 0.38, "0 to 1.5 eV": 0.36}, "shares_at_the_fermi_level_percent": {"Sn 5p": 28, "In 5p": 24, "Au 5d": 12, "In 5s": 4, "Sn 5s": 4, "Ag 4d": 1, "the rest": 27}, "states_at_the_fermi_level_per_eV_per_atom_of_its_element": {"Ag 4d": 0.041, "Au 5d": 0.072, "In 5s": 0.081, "In 5p": 0.49, "Sn 5s": 0.081, "Sn 5p": 0.58}}, "ground_state": {"method": "r²SCAN", "program": "our DFT code", "energy_above_hull_meV_per_atom": 75, "magnetic_order": "none"}, "notes_on_the_results": {"notes": ["Within 1.5 eV of the Fermi level the density of states, per eV and atom and averaged over about 0.1 eV, is highest (0.41) at −0.40 eV. Within 1.5 eV of the Fermi level it is lowest (0.28) at −0.75 eV.", "The remaining notes are on the crystal's structure and ground state.", "The crystal's relaxation began in space group C2/m with 12 atoms in the primitive cell, and ended within 0.03 Å of the higher symmetry of space group I4/mmm."]}, "run_times": {"this_property": ["Our DFT code, r²SCAN single point with density of states (12 atoms, 243 k-points, 1,156-point k-mesh for the density of states): 97 s on 16 vCPUs (Intel Xeon)."]}}